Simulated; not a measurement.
{"formula": "LaTi(PO4)2", "space_group": "C2", "property": "electric field gradients and quadrupole couplings", "method": {"name": "r²SCAN+U (U = 1.4 eV on Ti)", "program": "dft", "known_error": "In our tests on 74 crystals, none a known magnet or with a U, 83 quadrupole couplings lay typically 10% from the measured ones, but small ones can be far off, and in four salts with nearly degenerate d orbitals Fe's Mössbauer splittings were mostly 1.6 to 3 times too large."}, "notes": ["The gradients are for atoms at rest. Vzz is the tensor's principal value of largest size. A coupling is the size of eQVzz/h, for the isotope's tabulated quadrupole moment Q (Stone, IAEA, INDC(NDS)-0833, 2021). A site's number counts its element's sites in the structure's order.", "The gradients are those of the magnetic state, whose order, uneven filling of the orbitals or slight distortion can give a site a gradient or an asymmetry that the structure's symmetry forbids. Where it makes a site's atoms differ, the largest is given. An NQR line leaves out the hyperfine field of that order, which would split it.", "The remaining notes are on the crystal's structure and ground state.", "r²SCAN+U can choose the wrong magnetic order, or give one to a crystal that really has none.", "A U can give moments to a compound with one d electron that really has none, as it does the metal SrVO₃, and VO₂, whose ions really pair."], "caution": "Some of these results are doubtful; see the notes after them.", "values": {"sites": {"La": {"Vzz_1e21_V_per_m2": -16.2, "asymmetry": 0.13, "Vzz_axis": "at 34° to its shortest bond (to O)", "isotope": "139La", "quadrupole_coupling_size_MHz": 80.5, "highest_NQR_line_MHz": 17.2}, "Ti": {"Vzz_1e21_V_per_m2": -3.9, "asymmetry": 0.9, "isotope": "49Ti", "quadrupole_coupling_size_MHz": 23.3, "highest_NQR_line_MHz": 4.56}, "P": {"Vzz_1e21_V_per_m2": 0.88, "asymmetry": 0.87}, "O1": {"Vzz_1e21_V_per_m2": 8.29, "asymmetry": 0.29, "isotope": "17O", "quadrupole_coupling_size_MHz": 5.13, "highest_NQR_line_MHz": 1.51}, "O2": {"Vzz_1e21_V_per_m2": 8.44, "asymmetry": 0.35, "isotope": "17O", "quadrupole_coupling_size_MHz": 5.22, "highest_NQR_line_MHz": 1.53}, "O3": {"Vzz_1e21_V_per_m2": 7.69, "asymmetry": 0.38, "isotope": "17O", "quadrupole_coupling_size_MHz": 4.76, "highest_NQR_line_MHz": 1.39}, "O4": {"Vzz_1e21_V_per_m2": 8.99, "asymmetry": 0.26, "isotope": "17O", "quadrupole_coupling_size_MHz": 5.56, "highest_NQR_line_MHz": 1.65}}}, "structure": {"cell": {"a": 8.006, "b": 5.265, "c": 7.361, "beta": 93.81}, "sites": [["La", "2a", 0, 0, 0], ["Ti", "2b", 0, 0.9575, 0.5], ["P", "4c", 0.1325, 0.4532, 0.2735], ["O", "4c", 0.0076, 0.2316, 0.2935], ["O", "4c", 0.0427, 0.7129, 0.2741], ["O", "4c", 0.2026, 0.4109, 0.0858], ["O", "4c", 0.2371, 0.9418, 0.5677]], "relaxed_in": "r²SCAN+U (U = 1.4 eV on Ti)", "starting_structure": "a calculated one from the Alexandria database"}, "ground_state": {"method": "r²SCAN+U", "program": "dft", "energy_above_hull_meV_per_atom": 25, "magnetic_order": "antiferromagnetic"}, "notes_on_the_results": {"notes": ["Where the asymmetry is near 1, Vzz's sign and axis say little.", "The remaining notes are on the crystal's structure and ground state.", "The electrons with a U may settle in several states, and this is the lowest that a search found in this cell."]}, "run_times": {"this_property": ["r²SCAN+U single point with electric field gradients (24 atoms, 128 k-points, spin-polarised): 59 s on 16 vCPUs (AMD EPYC)."]}}